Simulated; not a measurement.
{"formula": "CsBa2SnS4Cl", "space_group": "P2_1/c", "property": "relaxed structure and ground state", "method": {"name": "vdW-DF3-opt2", "program": "VASP 6.6.1", "in_general": "The crystal is relaxed with density functional theory in VASP, a plane-wave PAW code, using vdW-DF3-opt2, a nonlocal van der Waals functional, with spin. DFT starts from a learned potential's guess (PET-MAD or PET-OMat) where that lies near the starting structure, and from the starting structure too where the guess goes far. A few collinear magnetic orders are tried wherever a moment survives, and the relaxation keeps the starting symmetry unless such an order lowers it. All this is at 0 K, for perfectly ordered crystals, without zero-point energy, spin–orbit coupling or a Hubbard U. VASP gives the energies, forces and stresses, and our own optimiser moves the atoms and the cell, with the stress corrected for the finite cutoff."}, "structure": {"cell": {"a": 9.969, "b": 8.818, "c": 12.464, "beta": 90.78}, "sites": [["Cs", "4e", 0.0218, 0.0842, 0.3276], ["Ba", "4e", 0.2472, 0.6035, 0.4774], ["Ba", "4e", 0.4807, 0.0935, 0.3211], ["Sn", "4e", 0.2578, 0.1882, 0.599], ["S", "4e", 0.0587, 0.1729, 0.0569], ["S", "4e", 0.2824, 0.1288, 0.7872], ["S", "4e", 0.2843, 0.5403, 0.9975], ["S", "4e", 0.4473, 0.1559, 0.0607], ["Cl", "4e", 0.2827, 0.6719, 0.7264]], "relaxed_in": "vdW-DF3-opt2", "starting_structure": "a measured one from the Crystallography Open Database", "before_relaxation": {"space_group": "P2_1/c", "cell": {"a": 9.946, "b": 8.793, "c": 12.532, "beta": 90.75}, "sites": [["Cs", "4e", 0.0214, 0.0842, 0.3283], ["Ba", "4e", 0.2477, 0.602, 0.4766], ["Ba", "4e", 0.4796, 0.0921, 0.3224], ["Sn", "4e", 0.2576, 0.1886, 0.5996], ["S", "4e", 0.0596, 0.1749, 0.0592], ["S", "4e", 0.2813, 0.1278, 0.7847], ["S", "4e", 0.2826, 0.5386, 0.9997], ["S", "4e", 0.4465, 0.1598, 0.0626], ["Cl", "4e", 0.2836, 0.6718, 0.726]]}}, "values": {"volume_Å3_per_atom": 30.43, "density_g_per_cm3": 4.18, "formation_energy_eV_per_atom": -1.695, "band_gap_eV": 2.5, "least_direct_gap_eV": 2.5, "magnetic_order": "none"}, "measured": ["Measured at 153 K: a = 9.946 Å, b = 8.793 Å, c = 12.532 Å and β = 90.75° (Li et al., Journal of Solid State Chemistry, 2015; COD 1561913). The relaxed volume is the same. In the measured cell, the relaxed fractional coordinates put every atom within 0.05 Å of its measured place."], "notes_on_the_results": {"notes": ["Relaxed CsBa₂SnS₄Cl: space group P2_1/c, 36 atoms in the primitive cell, 30.43 Å³ per atom, 4.18 g/cm³", "Neighbours: Cs has 7 S at 3.49 to 3.99 Å, 2 Cl at 3.68 and 3.77 Å and 1 Sn at 3.80 Å. Ba1 has 6 S at 3.12 to 3.24 Å and 2 Cl at 3.18 and 3.72 Å. Ba2 has 6 S at 3.17 to 3.73 Å, 2 Cl at 3.20 and 3.27 Å and 1 Sn at 3.73 Å [1 more S at 4.19 Å]. Sn has 4 S at 2.38 to 2.41 Å [SnS₄ tetrahedron, angles 104 to 114°]. S1 has 1 Sn at 2.38 Å, 2 Ba at 3.13 and 3.24 Å and 3 Cs (1 at 3.49, 1 at 3.59 and 1 at 3.99 Å). S2 and S3 have 1 Sn at 2.40 to 2.41 Å, 3 Ba at 3.16 to 3.37 Å and 2 Cs at 3.52 to 3.83 Å. S4 has 1 Sn at 2.39 Å and 4 Ba (3 at 3.12 to 3.30 and 1 at 3.73 Å). Cl has 4 Ba (3 at 3.18 to 3.27 and 1 at 3.72 Å) and 2 Cs at 3.68 and 3.77 Å.", "Formation energy: −1.695 eV per atom, from bcc Cs (space group Im-3m), bcc Ba (space group Im-3m), white Sn (space group I4_1/amd; vdW-DF3-opt2 puts this form 13 meV per atom lower than grey Sn), orthorhombic S₈ (space group Fddd) and Cl₂ molecules.", "Magnetism: no moments survive from a start with parallel spins.", "Band gap (vdW-DF3-opt2): 2.50 eV, direct, at Γ."]}, "run_times": {"this_calculation": ["The learned potential PET-MAD, first guess at the structure, which DFT may not use (36 atoms): 11 s on 4 vCPUs (Intel Xeon).", "VASP, vdW-DF3-opt2 single point, 2 runs (36 atoms): 4.0 min (4 k-points, spin-polarised, light settings) and 7.5 min (24 k-points) on 32 vCPUs.", "The learned potential PET-OMat, finite-difference Hessian to precondition DFT's relaxation (36 atoms): 13 s on 4 vCPUs (Intel Xeon).", "VASP, vdW-DF3-opt2 relaxation (36 atoms, 4 k-points, 4 steps): 12 min on 32 vCPUs (Intel Xeon).", "VASP, vdW-DF3-opt2 single point with band energies (36 atoms, 12 k-points, bands at 62 k-points): 22 min on 32 vCPUs (AMD EPYC).", "Together these used 24 vCPU-hours."]}}